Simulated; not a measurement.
{"formula": "SrCo6S8", "space_group": "R-3", "property": "orbital make-up of the electronic states", "method": {"name": "r²SCAN, with Löwdin's projections of the states", "program": "our DFT code", "known_error": "In our tests on 61 crystals, our DFT code and VASP agreed within 0.05 eV on a centre and 1 point on a share nine times in ten, but another choice of orbitals often changes a share by 10 to 60% of itself, and typically moves a centre by 0.1 eV, or by 0.3 for an early metal's d and 0.7 for a metal's p."}, "notes": ["Our DFT code projects the states on free atoms' orbitals, made orthogonal by Löwdin's method, and our own script averages over energy, so counts and shares are approximate.", "A shell's centre is the mean energy of the middle 80% of its filled states, over all its element's atoms, and its marks are the means around their 10% and 90% points. Its count includes its share of the bonds, so a formally empty shell has one too.", "Energies are from the Fermi level, and states are counted down to −12 eV, or −17 for S 3p. A shell may have gaps between its marks, so its centre is a mean and needn't be a level. Weight in a distant band can pull a mark far out, and the centre too.", "Densities of states are of both spins, and are converged to about 5%, except beside narrow peaks and in dips. Those at the Fermi level are averaged over about 0.1 eV, so beside a steep edge they take in its tail.", "The rest of the states lies in shells that aren't named, such as most elements' outer s, or in no orbital, as between the atoms. Most metals' empty p shells aren't projected on, so their neighbours' counts and shares take in part of that weight.", "The empty d shell of Sr is projected on for the shares, and not for the counts.", "The d shell of Sr is wide enough to take in part of the neighbours' states, so its weight at the Fermi level can be too high.", "The remaining notes are on the crystal's structure and ground state.", "Without a U, r²SCAN can turn an insulating sulfide or selenide with moments into a metal, as r²SCAN did GaV₄S₈ in our tests, though most such metals had no gap in HSE06 either.", "r²SCAN can give a metal moments that are too large, or that the real one lacks, and can choose the wrong order."], "caution": "The crystal's structure or ground state is in some doubt; see the notes after the results.", "structure": {"cell": {"a": 8.8, "c": 10.882}, "sites": [["Sr", "3a", 0, 0, 0], ["Co", "18f", 0.0159, 0.199, 0.3881], ["S", "6c", 0, 0, 0.2621], ["S", "18f", 0.029, 0.3935, 0.2472]], "relaxed_in": "r²SCAN", "starting_structure": "a calculated one from the Alexandria database"}, "values": {"filled_shells": {"Co 3d": {"electrons_per_atom": 7.7, "centre_eV": -2.04, "lower_mark_eV": -4.8, "upper_mark_eV": -0.6}, "S 3p": {"electrons_per_atom": 4.6, "centre_eV": -4.38, "lower_mark_eV": -6.5, "upper_mark_eV": -1.4}}, "states_at_the_fermi_level_per_eV_per_atom": 0.52, "mean_states_per_eV_per_atom_in_ranges_from_the_fermi_level": {"−1.5 to 0 eV": 1.09, "−0.3 to 0 eV": 0.55, "0 to 0.3 eV": 0.42, "0 to 1.5 eV": 0.5}, "shares_at_the_fermi_level_percent": {"Co 3d": 70, "S 3p": 25, "Sr 4d": 1, "the rest": 4}, "states_at_the_fermi_level_per_eV_per_atom_of_its_element": {"Sr 4d": 0.068, "Co 3d": 0.9, "S 3p": 0.24}}, "ground_state": {"method": "r²SCAN", "program": "our DFT code", "energy_above_hull_meV_per_atom": 141, "magnetic_order": "antiferromagnetic"}, "notes_on_the_results": {"notes": ["Within 1.5 eV of the Fermi level the density of states, per eV and atom and averaged over about 0.1 eV, is highest (1.57) at −1.10 eV. It stays above half of that from −2.48 to −0.43 eV, which reaches beyond those 1.5 eV. Within 1.5 eV of the Fermi level it is lowest (0.22) at +0.40 eV.", "The remaining notes are on the crystal's structure and ground state.", "In its magnetic order, a distortion shifts atoms by up to 0.01 Å, which is averaged out in the structure that is given."]}, "run_times": {"this_property": ["Our DFT code, r²SCAN single point with density of states, 2 runs (30 atoms, 5×5×5 k-mesh, 9×9×9 k-mesh for the density of states, spin-polarised): 11 to 12 min each on 16 vCPUs (Intel Xeon).", "Of these, the runs added for the analysis of the shells (methods run: r²SCAN) used 3.2 vCPU-hours.", "Of these, the runs added for the analysis of the Fermi level (methods run: r²SCAN) used 3.0 vCPU-hours.", "A calculation may also rest on runs that weren't added for it."]}}